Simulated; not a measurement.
{"material": "amorphous Zr₅₄Hf₃₈Ba₈ oxide", "nominal_atomic_percent": {"Ba": 2.74, "Hf": 13.01, "O": 65.75, "Zr": 18.49}, "how_its_cells_were_made": "The learned potential PET-MAD-S 1.6 cooled 6 melts of about 100 atoms (starting temperature 4300 to 4500 K) at 94 to 99 K/ps, with its pressure corrected to DFT's, to 45% of their starting temperature, and then to 300 K in a few ps. VASP, in r²SCAN+rVV10 without spin, then relaxed each glass's atoms and volume at 0 K. Springs kept the hot anions from pairing. So fast a quench leaves more disorder than a real glass has, and the composition may really crystallise or unmix.", "cells": 6, "density": {"method": "The volume that VASP's r²SCAN+rVV10 gave after the learned potential's quench.", "known_error": "It was 4% from the measured density (root mean square) in 45 oxide glasses and dense films.", "g_per_cm3": 6.91}, "thermal_conductivity": {"method": "Calculated by the harmonic theory of Allen and Feldman, in r²SCAN+rVV10 without spin, by our plane-wave PAW DFT code. That relaxed each cell's atoms again at its volume, to 0.003 eV/Å, and found its force constants by perturbation theory, at 500 eV and Γ. They were interpolated to 4×4×4 wavevectors, with the long-ranged forces of the Born charges. A mode's diffusivity sums its couplings to the others by the heat flux, and we gave that sum's delta function a Gaussian's standard deviation of 1.1 meV, which is four spacings of the lower half of the modes. The modes have Bose–Einstein statistics, and the structure is frozen at every temperature. Anharmonicity, the long free paths of sound waves, any electrons' heat and a film's interfaces are left out.", "known_error": "It usually reads low, and it failed its check on films. For about 55 bulk oxide glasses at room temperature, it gave a median 0.8 of the measured value, and 0.65 to 1.1 for eight in ten. About a quarter of those were measured as diffusivities, which we multiplied by our own heat capacities. For 19 oxide and nitride films the median was 0.8 too, but that range was 0.5 to 1.6, and it predicted the changes between one laboratory's films no better than assuming none. In–Zn and In–Ga–Zn oxides read 0.45 to 0.75, and no oxide of Hf or Zr could be checked. Other temperatures are nearly unchecked, and the cold values can be much lower still, as Si₃N₄'s was at 100 K.", "numerical_tests": "In tests on three to fourteen oxide cells each, other k-points, a higher cutoff or HSE06 moved the value at 300 K by under 2%. Twice the atoms moved Al₂O₃'s by 2%, and SiO₂'s by −1 ± 8%. VASP's force constants, with our own sum, agreed within 3% in two cells.", "cautions": ["Some of these results are doubtful; see the notes after them."], "at_300_k_w_per_m_k": 0.843, "its_standard_error_over_the_cells": 0.009, "by_cell_at_300_k_w_per_m_k": {"1": 0.82, "2": 0.879, "3": 0.818, "4": 0.84, "5": 0.856, "6": 0.847}, "thermal_diffusivity_at_300_k_mm2_per_s": 0.347, "by_temperature_w_per_m_k": {"100 K": 0.412, "150 K": 0.576, "200 K": 0.697, "250 K": 0.783, "300 K": 0.843, "400 K": 0.918, "500 K": 0.96, "600 K": 0.984}, "notes_on_the_results": {"cautions": ["In cell 1, some interpolated modes away from Γ are imaginary, and are left out."]}}, "minimum_thermal_conductivity": {"method": "Cahill and Pohl's formula, for comparison, with the speeds of sound from Voigt's averages of VASP's r²SCAN+rVV10 elastic constants. For those a learned potential proposed how the ions follow a strain.", "known_error": "For about 75 oxides and nitrides, the value at 300 K was a median 1.0 times the measured one, and 0.7 to 1.6 for eight in ten. Such cells' Young's moduli average about a fifth under the measured ones, so the speeds are probably a tenth low.", "longitudinal_and_transverse_speeds_km_per_s": [5.1, 2.66], "at_300_k_w_per_m_k": 0.94, "at_high_temperature_w_per_m_k": 1.0}, "thermodynamics": {"method": "Our harmonic sums over the same r²SCAN+rVV10 modes of our DFT code, at constant volume.", "known_error": "They weren't checked against measurements. They leave out anharmonicity, expansion, the glass transition and the configurational entropy.", "heat_capacity_j_per_g_k": {"100 K": 0.146, "150 K": 0.22, "200 K": 0.278, "250 K": 0.321, "300 K": 0.352, "400 K": 0.39, "500 K": 0.412, "600 K": 0.425}, "vibrational_entropy_at_300_k_j_per_k_and_mole_of_atoms": 20.3, "zero_point_energy_mev_per_atom": 66.2}, "vibrations": {"method": "Our sums over the same harmonic r²SCAN+rVV10 modes and Allen–Feldman diffusivities of our DFT code, with the cells pooled. A participation ratio is 1 where all atoms share a mode's energy equally.", "known_error": "They weren't checked against measurements. In four cells of various glasses, VASP's wavenumbers agreed within about 5 cm⁻¹ (root mean square). So small a cell describes the lowest band poorly, and overstates a localised mode's participation ratio.", "columns": ["per cent of the modes", "their mean diffusivity in mm²/s", "per cent of the conductivity at 300 K", "their mean participation ratio at Γ", "per cent of the infrared intensity at Γ, by the Born charges of every cell"], "by_wavenumber_per_cm": {"0 to 50": [1.8, 0.853, 5.6, 0.17, 0.2], "50 to 100": [7.8, 0.477, 13.8, 0.21, 0.9], "100 to 150": [9.5, 0.411, 14.3, 0.27, 1.9], "150 to 200": [9.0, 0.361, 11.5, 0.35, 3.5], "200 to 250": [8.6, 0.328, 9.6, 0.38, 6.2], "250 to 300": [8.2, 0.312, 8.4, 0.39, 10.6], "300 to 350": [7.2, 0.287, 6.4, 0.39, 15.1], "350 to 400": [7.1, 0.302, 6.2, 0.36, 15.7], "400 to 450": [7.4, 0.307, 6.1, 0.35, 14.5], "450 to 500": [7.4, 0.304, 5.6, 0.34, 10.8], "500 to 550": [6.9, 0.277, 4.3, 0.32, 7.9], "550 to 600": [5.8, 0.262, 3.2, 0.29, 5.1], "600 to 650": [3.3, 0.25, 1.6, 0.26, 2.8], "650 to 700": [3.3, 0.27, 1.5, 0.29, 1.3], "700 to 750": [3.6, 0.245, 1.3, 0.23, 1.6], "750 to 800": [2.4, 0.168, 0.5, 0.13, 1.2], "800 to 850": [0.8, 0.108, 0.1, 0.06, 0.6]}}, "dielectric_response": {"method": "Perturbation theory in r²SCAN+rVV10 by our DFT code, on a shifted 2×2×2 mesh, with the ions' part from the harmonic modes at Γ. One soft mode can dominate that part in a cell, so these are medians over every cell.", "known_error": "These weren't themselves checked against measurements. In 356 oxide cells both constants were a median 2% above those of a method in VASP, whose static constant erred by about 25% against measured oxides. That one was 1.6 to 1.8 times too high for five of nine films with much La or Zr, and only 0.4 to 0.6 of the four highest measured constants, those of Nb₂O₅, SrTa₂O₆, LaLuO₃ and a bismuth borate.", "electronic_dielectric_constant": 4.4, "static_dielectric_constant": 22.0, "mean_born_charges_e": {"Ba": 2.87, "Hf": 4.98, "O": -2.53, "Zr": 5.06}}, "run_times": ["r²SCAN+rVV10 relaxation, perturbation theory with a field and Allen–Feldman sums in our DFT code, 6 runs (99 to 102 atoms): 645 to 859 s each on 16 vCPUs (AMD EPYC)."]}